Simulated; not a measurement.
{"material": "amorphous Zr₀.₈Ta₀.₂O₂.₁ on 4H-SiC", "family": "amorphous insulators on GaN and silicon carbide", "design": {"channel": "4H-SiC", "host": "Zr", "guest": "Ta", "share": 0.2, "nitrogen": 0}, "what": "band alignment of amorphous Zr₀.₈Ta₀.₂O₂.₁ on 4H-SiC(0001)", "method": "The line-up is the mean of 10 stacks in r²SCAN, and the insulator's edges are the median of 6 vibrating cells in dielectric-dependent PBE0. All were quenched with the learned potential PET-MAD. The channel's edges are HSE06's, with spin–orbit coupling. The code is our DFT code, but for the channel's lattice and spin–orbit shift and the permittivity, which are VASP's. The interfaces are abrupt, with no interlayer. A stack has a gap if r²SCAN gives it over 0.3 eV at its one k-point. The others are averaged in, and the barriers are unsound if they are the majority. The optical permittivity is from r²SCAN in VASP.", "check_against_measurements": {"summary": "Barriers for holes were compared with 18 photoemission values from three groups, mostly of simple oxides on GaN. A change of insulator within one group's values was 0.63 eV off, against 1.03 eV for predicting no change, but among the metal oxides alone it was hardly better than predicting no change. Barriers for electrons failed the same check (1.6 eV off, no better than no change), and oxynitrides, the interface's own dipole and the other properties are unchecked.", "properties": {"barrier for holes": {"bar": "missed, with an error in a change of 0.63 eV, where 0.5 was allowed and predicting no change gives 1.03", "least_change_taken_as_resolved": "0.65 eV"}}, "failed": {"barrier for electrons": "an error in a change of 1.63 eV, against a bar of 0.50 and 1.60 for predicting no change"}}, "known_limit": "Against 12 measured cases on GaN and SiC, ten of this method's conduction edges were within about 0.8 eV, as often high as low. MgO's was about 3 eV too low, and that of an oxide of Al and Ti 1.5 eV too high. So a change in the barrier for electrons between insulators was no better than predicting none.", "caveats": ["By our own rule, a cell is partly crystallised if its cations' strongest Bragg peak is over half a perfect crystal's. Glassy ones have 0.15 to 0.4 of it, and some lie between.", "The hybrid's gaps of these glasses can miss those of real films by about 2 eV either way. Silica's is 9.9 eV against a measured 8.9 (Afanas'ev and Stesmans, 2000), and MgO's barriers on GaN are 2.3 eV for holes and 0.1 for electrons, against a measured 1.2 and 2.8 (Supardan and colleagues, 2019)."], "percent_of_stacks_with_a_gap": 100.0, "channel_gap_ev": 3.137, "values": {"electron_barrier_ev": 0.253, "hole_barrier_ev": 2.158, "insulator_gap_ev": 5.549, "density_g_cm3": 5.717, "optical_permittivity": 4.377}, "standard_errors_of_sampling": {"electron_barrier_ev": 0.104, "hole_barrier_ev": 0.084, "insulator_gap_ev": 0.116, "density_g_cm3": 0.046, "optical_permittivity": 0.037}, "partly_crystallised_but_counted_with_the_rest": {"stacks": "0 of 10", "cells_of_the_glass": "0 of 6"}, "definitions": "The barrier for holes is the channel's valence edge less the insulator's, and that for electrons is the insulator's conduction edge less the channel's. By our own rule, the glass's valence edge passes over one filled level for every 20 anions, which in oxides usually puts it 0.2 to 0.7 eV under the highest, and with nitrogen can put it further. Its conduction edge passes over up to as many empty levels that are spread over fewer than ten atoms.", "run_times": ["r²SCAN and HSE06 on the channel's crystal in our DFT code (8 atoms): 8 s on 16 vCPUs (Intel Xeon).", "melt, quench and vibrations of the glass with PET-MAD, 6 runs (93 atoms): 1,764 to 1,951 s each on 4 vCPUs (AMD EPYC).", "r²SCAN relaxation of the glass in our DFT code, 6 runs (93 atoms): 109 to 373 s each on 16 vCPUs (AMD EPYC, Intel Xeon).", "levels of the glass in our DFT code, once with HSE06 and twice with dielectric-dependent PBE0, 6 runs (93 atoms): 173 to 375 s each on 16 vCPUs (AMD EPYC).", "melt and quench of the insulator on the channel with PET-MAD, 10 runs (273 atoms): 661 to 1,506 s each on 16 vCPUs (AMD EPYC, Intel Xeon).", "r²SCAN relaxation of the stack in our DFT code, 10 runs (369 atoms): 159 to 1,036 s each on 16 vCPUs (AMD EPYC, Intel Xeon)."]}